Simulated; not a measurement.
{"formula": "LaNi5Sn", "space_group": "P6_3/mmc", "property": "vacancy", "of": {"defect": "Ni vacancy", "site": ["Ni", "2d", "1/3", "2/3", 0.75], "charge": 0}, "method": {"name": "r²SCAN supercell, relaxed in a fixed cell", "program": "dft", "known_error": "In 25 pure metals the vacancy's energy was 0.3 eV from the measured one on average and up to 1.1 eV off; no alloy or metallic compound was checked, and of magnetic compounds only two oxides, whose O vacancies were 0.3 and 0.9 eV too high."}, "notes": ["It is in an antiferromagnetic supercell of 84 atoms that repeats every 8.5 Å.", "An element's sites are numbered in the order in which the structure lists them.", "The values leave out spin–orbit coupling.", "The remaining notes are on the crystal's structure and ground state.", "r²SCAN can give a metal moments that are too large, or that the real one lacks, and can choose the wrong order."], "caution": "Some of these results are doubtful; see the notes after them.", "values": {"formation_energy_with_its_atom_put_in_its_element_eV": 0.26, "the_same_with_no_atom_moved_eV": 0.64, "element_as": "ferromagnetic fcc Ni (space group Fm-3m)", "change_of_net_moment_muB": 1.1}, "structure": {"cell": {"a": 4.919, "c": 19.723}, "sites": [["La", "2a", 0, 0, 0], ["La", "2c", "1/3", "2/3", 0.25], ["Ni", "2b", 0, 0, 0.25], ["Ni", "2d", "1/3", "2/3", 0.75], ["Ni", "4f", "1/3", "2/3", 0.5451], ["Ni", "12k", 0.1665, 0.333, 0.6472], ["Sn", "4f", "1/3", "2/3", 0.0875]], "relaxed_in": "r²SCAN", "starting_structure": "a calculated one from the Materials Project"}, "ground_state": {"method": "r²SCAN", "program": "dft", "energy_above_hull_meV_per_atom": 23, "magnetic_order": "antiferromagnetic", "kind_of_order_is_decided_in_this_method": false}, "notes_on_the_results": {"notes": ["Of the sites that DFT relaxed, the cheapest is Ni2.", "Relaxing moves the nearest atoms: 9 Ni by 0.11 Å outwards on average; 3 La by 0.26 Å inwards.", "A learned potential (PET-OMat) gave DFT its first guesses, and found no other low minimum by pushing the atoms around this vacancy. Also relaxed: Ni3, 0.04 eV higher (its largest move is La's 0.08 Å); Ni1, 0.61 eV higher (its largest move is La's 0.27 Å). Part of that comparison is only on the relaxation's coarser k-points. A further site was relaxed only with that potential, which puts Ni4 higher, though it can misrank them.", "The crystal lies above a mixture that has elemental Ni, so Ni's chemical potential in it may be above the element's, which would raise the energy by as much.", "The remaining notes are on the crystal's structure and ground state.", "The magnetic order is undecided, since the lowest states are too close to rank with confidence."]}, "run_times": {"this_property": ["The learned potential PET-OMat, relaxations of a supercell with a vacancy (83 atoms, 4 defect positions): 74 s on 16 vCPUs (AMD EPYC).", "r²SCAN relaxation in a fixed cell, 4 runs (32 k-points, spin-polarised): from 2.8 min to 3.3 min (both of those: 83 atoms, 4 steps) on 16 vCPUs (AMD EPYC), summing to 12 min.", "r²SCAN single point, 8 runs (spin-polarised): from 37 s (28 atoms, 96 k-points) to 7.6 min (83 atoms, 147 k-points) on 16 vCPUs (AMD EPYC), summing to 24 min.", "Together these used 10 vCPU-hours.", "Its runs, timed or not, include those on the perfect crystal, but not any shared ones behind its element's energy."]}}